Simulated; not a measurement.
{"series": "Al(CH3)2Cl* → Al(CH3)2* + Cl* on RuAl(100)", "what_changes": "the layer that covers the face", "about": "These values are gathered from the members' own records, and the series may have further members that aren't given here. A pair of members is compared in the methods that have both. The methods disagree on it if two put it in opposite orders, each by more than any stated margin, and it's otherwise too close to tell if one is within that margin. Signs are counted likewise. A percentage is null where the mean size is within the margin. Agreement between methods doesn't show that they're right.", "quantities": [{"quantity": "the top above the free molecule, in eV", "methods_and_checks": ["Plane-wave PAW DFT. rev-vdW-DF2 made the structures and vibrations, from starts that learned potentials proposed, and r²SCAN+rVV10, optB88-vdW and RPBE are single points on those structures. optB88-vdW is close kin to rev-vdW-DF2, so their agreement shows little. RPBE has no dispersion, so it binds large fragments too weakly, to the slab and to each other. A star marks what is adsorbed. Energies are electronic, with no zero-point energy unless they say so. PET-MAD ran with D3 dispersion. A covered cell keeps its whole layer, and no barrier to getting through that is counted. Against 15 barriers of small molecules on Ru, Rh, Ir and NiAl, derived from measurements (three are those of functionals that match molecular beams, one of them RPBE), the mean absolute error was 0.41 eV (46% of the mean size) in rev-vdW-DF2, 0.50 (55%) in r²SCAN+rVV10, 0.35 (39%) in optB88-vdW and 0.16 (18%) in RPBE. On average rev-vdW-DF2 put the 7 from the gas 0.56 eV (77%) too low, the 5 splittings on the surface 0.29 eV (31%) too low and the 3 recombinations 0.28 eV (22%) too high. In rev-vdW-DF2, 29 differences between them of over 0.2 eV (0.87 on average) were 58% off, and 86% had the right sign. So rev-vdW-DF2 missed our pass mark (0.2 eV and 25%, with differences under 50% off and 85% right in sign). RPBE met it. Trends between faces are barely tested. No measured case had a halogen, a precursor or a large ligand, or was on Mo or a silicide. That check is of clean faces. Among spectators only two values were checked, water's binding among O on Ru and CO's barrier to burning among O on Rh (with 0.44 of a layer, against the measured 0.5), and the mean absolute error was 0.18 eV (20% of the mean size) in rev-vdW-DF2, 0.33 (37%) in r²SCAN+rVV10, 0.18 (21%) in optB88-vdW and 0.27 (30%) in RPBE. These are too few for a pass."], "members": [{"member": "none", "rev-vdW-DF2": -1.24, "r²SCAN+rVV10": -1.28, "optB88-vdW": -1.28, "RPBE": -0.42}, {"member": "chd*, 3 in the cell, or 1.9 a nm² (chd is 1,3-cyclohexadiene, C6H8)", "note": "Its own record lists doubts.", "rev-vdW-DF2": -1.27, "r²SCAN+rVV10": -1.34, "optB88-vdW": -1.34, "RPBE": 0.0}, {"member": "dmbd*, 3 in the cell, or 1.9 a nm² (dmbd is 2,3-dimethylbutadiene, C6H10)", "note": "Its own record lists doubts.", "rev-vdW-DF2": -0.82, "r²SCAN+rVV10": -0.9, "optB88-vdW": -0.95, "RPBE": 0.16}, {"member": "PF3*, 2 in the cell, or 1.9 a nm²", "note": "Its own record lists doubts.", "rev-vdW-DF2": -1.52, "r²SCAN+rVV10": -1.66, "optB88-vdW": -1.58, "RPBE": -0.44}, {"member": "tmm*, 2 in the cell, or 1.9 a nm² (tmm is trimethylenemethane, C4H6)", "note": "Its own record lists doubts.", "rev-vdW-DF2": -1.06, "r²SCAN+rVV10": -1.21, "optB88-vdW": -1.1, "RPBE": 0.32}, {"member": "(EtCp)*, 4 in the cell, or 2.5 a nm² (EtCp is ethylcyclopentadienyl, C7H9)", "note": "Its own record lists doubts. ", "rev-vdW-DF2": -0.46, "r²SCAN+rVV10": -0.4, "optB88-vdW": -0.62, "RPBE": 0.92}, {"member": "Me-amd*, 4 in the cell, or 2.5 a nm² (Me-amd is N,N'-dimethylacetamidinate, C4H9N2)", "note": "Its own record lists doubts. ", "rev-vdW-DF2": -1.05, "r²SCAN+rVV10": -1.18, "optB88-vdW": -1.17, "RPBE": 1.01}, {"member": "acac*, 4 in the cell, or 2.5 a nm² (acac is acetylacetonate, C5H7O2)", "note": "Its own record lists doubts.", "rev-vdW-DF2": -0.77, "r²SCAN+rVV10": -1.17, "optB88-vdW": -0.9, "RPBE": 0.72}, {"member": "(Cp)*, 5 in the cell, or 3.1 a nm² (Cp is cyclopentadienyl, C5H5)", "note": "On the lowest proposed path DFT found no saddle, and its start relaxed straight to the products. Its own record lists doubts.", "r²SCAN+rVV10": -0.48, "optB88-vdW": -0.26, "RPBE": 1.44}, {"member": "Cl*, 6 in the cell, or 5.6 a nm²", "note": "On the lowest proposed path DFT couldn't converge this step's saddle, so the barrier is only an estimate, which may be too high or too low. Its own record lists doubts.", "r²SCAN+rVV10": -0.82, "optB88-vdW": -0.69, "RPBE": 0.93}, {"member": "CH3*, 7 in the cell, or 6.5 a nm²", "note": "Its own record lists doubts. ", "rev-vdW-DF2": 0.57, "r²SCAN+rVV10": 0.35, "optB88-vdW": 0.59, "RPBE": 2.6}, {"member": "F*, 14 in the cell, or 13.0 a nm²", "note": "Its own record lists doubts. ", "rev-vdW-DF2": -1.11, "r²SCAN+rVV10": -1.29, "optB88-vdW": -1.23, "RPBE": 0.19}, {"member": "Al*, 16 in the cell, or 14.9 a nm²", "note": "Its own record lists doubts.", "rev-vdW-DF2": -0.92, "r²SCAN+rVV10": -1.01, "optB88-vdW": -1.0, "RPBE": -0.32}, {"member": "O*, 18 in the cell, or 16.7 a nm²", "note": "Its own record lists doubts. ", "rev-vdW-DF2": -2.37, "r²SCAN+rVV10": -2.67, "optB88-vdW": -2.58, "RPBE": -1.29}, {"member": "Ru*, 24 in the cell, or 22.3 a nm²", "note": "Its own record lists doubts. ", "r²SCAN+rVV10": -3.42, "optB88-vdW": -3.48, "RPBE": -1.62}]}]}